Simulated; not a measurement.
{"film": "Ru", "face": "Ru(0001)", "precursor": "Ru(CO)5", "co_reactants": ["chd"], "abbreviations": {"chd": "1,3-cyclohexadiene, C6H8", "C6H6": "benzene, C6H6"}, "about": "A calculated cycle of thermal atomic layer deposition (ALD), in growth on one face of the film itself, so it says nothing of nucleation on another material. Its values are calculated, and use a measurement only where they say so. The precursor and the process may never have been tried, and volatility wasn't calculated. * marks an adsorbed species, (g) a gas and (s) a solid. Formulas show which atoms are joined, and no multiple bonds.", "caveat": "In rev-vdW-DF2's tests of this slab with Cl, CO and an adatom, a finer k-mesh than the energies' moved an energy of adsorption by up to 0.01 eV (0.5%), a wider cell (where the site was the same) by 0.01 eV (0.6%), and more held layers by 0.07 eV (3.3%), where the percentages are of those energies' mean size.", "series": ["Thermal ALD on Ru(0001) with chd, in which the metal's precursor changes", "Thermal ALD on Ru(0001) from Ru(CO)5, in which the co-reactant changes", "Thermal ALD from Ru(CO)5 and chd, in which the film or its face changes"], "conditions": "Ru(CO)5 at 10 Pa for 2 s, then chd at 100 Pa for 10 s, each followed by 5 s in vacuum.", "method": {"slab": "The slab was cut from the crystal at rev-vdW-DF2's lattice (a = 2.711, c = 4.276 Å), and is 6.4 Å thick, with its lowest 50% of atoms held.", "dft": "Plane-wave PAW DFT in our DFT code. Each adsorbed fragment and each step was calculated alone on a slab about 11 to 14 Å wide. Learned potentials proposed poses and paths, and rev-vdW-DF2 gave the structures and the adsorbates' harmonic vibrations. r²SCAN+rVV10, optB88-vdW and RPBE are single points on those. optB88-vdW is close kin to rev-vdW-DF2, so their agreement shows little. RPBE has no dispersion, and can leave a molecule unbound on those structures, which acts as a false barrier to its landing, so its kinetics means little for bulky precursors.", "network": "The steps were listed by rule: the loss of each ligand, the scissions of small fragments, chosen transfers of H and of ligands, and the ways to volatile products. A step outside that list may be faster. A metal complex or silane that any of our cycles doses is taken only in the pose in which it lands, even where a step makes it on the face. Some have a form that is lower by 0.2 to about 2 eV, so such a step can be far too slow. A larger ligand breaks down only by the one or two routes that a rough search with the learned potential PET-MAD found easiest, and takes H in one order. That choice matters: for one Ru precursor, adding other cycles' carbon fragments cut the growth 7 to 600 times, and the precursor's own deposition thousands of times.", "rates": "Harmonic transition-state theory, on the adsorbates' own modes less a saddle's lowest, with those under 50 cm⁻¹ raised to that, and ideal gases with their full entropy. There's no tunnelling, and equivalent paths count once. Diffusion and a molecule's landing in its adsorbed state are assumed to have no barrier. An atom joins or leaves a solid, with no barrier, as a bare adatom. On a flat face a lone one usually lies well above the solid, so the last ligand may leave more easily at a real step or island. A metal atom can also do so with one of the face's O, as at a kink, and in a further run with one halogen. Either can give etching, which may or may not be real. Where DFT's layers of a compound film's own elements, or of Al or Zn, gather into islands, atoms also pass straight between those and the solids, which can speed etching as well as growth, though a step's values are a lone adatom's. Other atoms first have to leave theirs.", "simulation": "Our own mean-field rate equations, with 15 sites a nm² and nothing fitted to measurements, ran from the clean face for up to 100 cycles. Residues can go on building up for thousands, so even a growth that isn't marked as still changing may later fall, or stop. By-products never return, one with a metal, Si or B but no C or H leaves no faster than its vapour pressure in that functional allows (where it isn't also a reactant, and the calculated solids and 100 Pa of O2 can make it up; RPBE's is often many powers of ten above the others', and can give false etching), and the face keeps its structure. In a cycle, residues stay on top and block the face, and a solid that their chemical potentials favour is only noted. The precursor was also run by itself, on the steps that all its cycles on this face share, and once more with its metal's carbides, nitrides, oxides and phosphides free to grow and one atomic layer of the film within reach. Any carbon of its own can also become graphite, with no barrier, in a third such run, and in no other. In those three its own O, and its N except on a nitride, are crowded as its other fragments are. No other solid has a surface of its own, so the model can miss the growth of an oxide that ends a real window. The cycles ended sooner only where they repeated exactly, or were very slow to integrate. Any others are marked as still changing if their deposit varied by over 5% plus 0.005 atoms a nm² in the last 30, unless they swing. A swing's mean can depend on the time steps. Bare foreign adatoms that are under 1e-20 a site name no solid, unless the face also holds islands of them, or bare carbon chains.", "crowding": "A fragment's binding weakens as in DFT's layers of it, or of one with the same two or more atoms other than H, and steeply beyond the densest, which a small cell can make too sharp for a large ligand. Any other, and NH3, is raised by the layer's spreading pressure times its van der Waals footprint, and if it's volatile by at most its binding. Any attraction in DFT's layers is left out, unless single atoms gather into islands. A gas with a calculated vapour pressure counts as volatile above 1e-4 Pa, a sharp switch that can itself start or stop the growth. Only this cycle's own layers lend their curves, so another cycle on this face may crowd the same fragment differently. A molecule that may lie on top of the layer takes almost no room, so one that evaporates slowly can pile up past a layer. A metal complex's saddle is raised as its reactants are, and any other by the mean of its two sides. There are no hydrogen bonds between unlike species, so NH3 and H2O are hindered too much. In 5678 of our rev-vdW-DF2 calculations of a fragment or a saddle in a layer of another, made after this rule was chosen, the mean rise was 0.52 eV, and 0.80 eV by this rule, whose mean error was 0.50 eV (77% of the rises' mean size). 40% of those layers were of O, CO, Cl or F, and 75% on pure metals. A full layer can jam, since a step's products need their whole size in it, which can give a false lack of growth. Growth can be very sensitive to those sizes: making one residue 7% smaller cut one cycle's a hundredfold, and giving fragments that differ only in H their own sizes, in place of one, moved some onsets by over 200 K, in several functionals alike. The model also assumes that H crowds only H, that bare metal atoms crowd only each other, that a co-reactant's own O, N, halogen, Si, B, Al or Zn species crowd only each other (but for O beside a halide or oxide precursor), and that all the rest crowd each other. In DFT's layers those groups do crowd each other. The assumption stands in for a real layer's defects and for reactions on top of it, so the groups' amounts can add up to more than a real face holds. One further run has a single group. Where a layer was calculated in two cells, and its lone fragment binds more strongly in the wider one than in the narrower, that gain is left out, as is any smaller repulsion."}, "checks_against_measurements": ["This model missed our pass mark against published processes (70% of each outcome right, and temperatures within 50 K, better than guessing their median and 75% in order). So did an earlier version, whose cases guided its changes. It ran at its own doses, on flat faces, and is fitted to no case, but wasn't built blind to any. Growth counted, self-limited or not, at any temperature that the paper tried, unless one foreign solid stayed favoured. The figures are rev-vdW-DF2's. Its new cases are too few for a pass. Of 6 processes that grew the metal, it grew it in 3, but all of those are just old cases with one more dose. In 6 that grew an oxide or a nitride, it grew no metal, but nothing else either. For 7 precursors, its temperatures of decomposition were a mean 219 K from the published ones (42% of the absolute temperature; +162 K with its sign), or 120 K (23%; +40 K) if their carbon can become graphite, against 85 K for guessing their median. Many of the published ones are only upper bounds, and one is disputed. On the old cases, which are no test of the changes, it grew the metal in 19 of the 24 that did (RPBE in 4, and rev-vdW-DF2 in 2 if every adsorbate crowds every other), and wrongly in 3 of the 11 that didn't. It was off by 78 K (16%; +58 K) in 18 lowest reported temperatures of growth, against 47 K for guessing, and by 267 K (50%; +255 K) in 8 of decomposition, or 126 K (24%; +37 K) with graphite, against 86 K. Temperatures outside 50 to 650 °C count as those ends, and without graphite 9 of the 15 precursors didn't decompose below 650 °C. Most of the processes that grew the metal burn the ligands of Ru, Rh or Ir, and none confirms the model's growth from a chloride, or of a silicide or an aluminide.", "Against the tabulated enthalpies of 26 whole reactions of 12 precursors (halides, carbonyls and RuO₄), for each molecule of precursor, the mean absolute error was 1.57 eV (47% of the mean size) in rev-vdW-DF2, 1.59 (47%) in r²SCAN+rVV10, 1.94 (57%) in optB88-vdW and 1.76 (52%) in RPBE. Every one was too far uphill in every method, so the methods' spread doesn't show this error. VASP repeated three of them in all but RPBE, and was a further 0.05 to 0.36 eV uphill (2% to 13% of the error). In rev-vdW-DF2, 93 differences between them of over 0.3 eV (5.1 on average) were 15% off, and 95% had the right sign. So rev-vdW-DF2 missed our pass mark (0.5 eV and 15%). For 3 that burn two precursors' ligands, the mean absolute error was 5.53 eV (8.9% of the mean size) in rev-vdW-DF2, 4.46 (7.1%) in r²SCAN+rVV10, 5.67 (9.1%) in optB88-vdW and 4.88 (7.8%) in RPBE. So rev-vdW-DF2 missed our pass mark (the same).", "Against 15 barriers of small molecules on Ru, Rh, Ir and NiAl, derived from measurements (three are those of functionals that match molecular beams, one of them RPBE), the mean absolute error was 0.41 eV (46% of the mean size) in rev-vdW-DF2, 0.50 (55%) in r²SCAN+rVV10, 0.35 (39%) in optB88-vdW and 0.16 (18%) in RPBE. On average rev-vdW-DF2 put the 7 from the gas 0.56 eV (77%) too low, the 5 splittings on the surface 0.29 eV (31%) too low and the 3 recombinations 0.28 eV (22%) too high. In rev-vdW-DF2, 29 differences between them of over 0.2 eV (0.87 on average) were 58% off, and 86% had the right sign. So rev-vdW-DF2 missed our pass mark (0.2 eV and 25%, with differences under 50% off and 85% right in sign). RPBE met it. Trends between faces are barely tested. No measured case had a halogen, a precursor or a large ligand, or was on Mo or a silicide.", "Against 9 binding energies of H, O and small molecules on Ru, Rh and Ir, derived from measurements, the mean absolute error was 0.33 eV (29% of the mean size) in rev-vdW-DF2, 0.49 (43%) in r²SCAN+rVV10, 0.33 (29%) in optB88-vdW and 0.29 (25%) in RPBE. In rev-vdW-DF2, all of them were too strong. RPBE's error is mostly that of NH₃ and two alkanes, which it binds too weakly or not at all. In rev-vdW-DF2, 7 differences between them of over 0.2 eV (0.61 on average) were 25% off, and 100% had the right sign. So rev-vdW-DF2 missed our pass mark (0.2 eV and 25%, with differences under 50% off and 85% right in sign). Trends between faces are barely tested. No measured case had a halogen, a precursor or a large ligand, or was on Mo or a compound."], "this_network": {"fragments": 66, "steps": {"with a saddle": 84, "with no saddle on their lowest proposed path": 2, "with an estimated top": 1}, "layers": 10}, "how_steps_are_given": "Each functional's list is the reaction energy and the barrier (electronic, in eV), and log10 of the rate constant per second at 200, 300 and 400 °C. All are for the bare face, and count from reactants that lie apart, so crowding changes them. A rate is the constant times each reactant's coverage, and a landing's is for one site at its dose's pressure. The bonds and the prefactor are rev-vdW-DF2's, and the prefactor goes with the electronic barrier at 300 °C. The lists of fastest steps rank only scissions, chosen transfers and desorption, and not additions or most other reverse steps, which may be faster.", "cycle": {"simulation": "rev-vdW-DF2's at 75 °C", "outcome": "unlimited growth", "its last cycle's balance for each Ru atom, to two figures, without traces but with side reactions, which an endless supply of gas can make huge": "Ru(CO)5(g) + 30000 chd(g) → Ru(s) + 30000 C6H6(g) + 5 CO(g) + 30000 H2(g)", "doubt": "For its gases to leave at 75 °C, the model's crowding has to weaken their binding: C6H6's by at least 1.2 eV. On a real face they may stay, or react in another way.", "route": "One closed route along that cycle's net flows, for one unit of Ru. Others run beside it, so its net reaction needn't be the balance. On balance this route takes up no chd.", "net": {"reaction": "Ru(CO)5(g) → Ru(s) + 5 CO(g)", "electronic energy, and free energy at 200, 300 and 400 °C with each gas at 1 bar, in eV": {"rev-vdW-DF2": [3.42, 0.5, -0.06, -0.6], "r²SCAN+rVV10": [3.63, 0.71, 0.15, -0.39], "optB88-vdW": [3.33, 0.4, -0.15, -0.7], "RPBE": [3.18, 0.25, -0.3, -0.85]}, "agreement": "The functionals disagree on the sign at 300 °C, where they differ by up to 0.45 eV, or 273% of its mean size.", "by_other_methods": {"about": "Enthalpy at 298 K, partly from measurement. The gases and the solid's free atoms are in each method, in Gaussians, with rev-vdW-DF2's vibrations. The atoms condense by their elements' measured enthalpies of sublimation (CRC Handbook, 2000), and a compound forms from its elements in rev-vdW-DF2. It has no spin–orbit coupling, whose lowering of a heavy atom would put deposition further downhill. No rate or simulation uses it. Against the tabulated enthalpies of 12 reductions of gaseous halides and oxides by H₂, the mean absolute error was 0.46 eV (20% of the mean size) in ωB97M-V, 0.55 (23%) in ωB97M(2) and 0.35 (15%) in CCSD(T). So ωB97M-V missed our pass mark (0.5 eV and 15%). On the 26 reactions by which the slabs' methods were checked, the mean absolute error was 0.72 eV (21% of the mean size) in ωB97M-V, 0.85 (25%) in ωB97M(2) and 0.32 (9.4%) in CCSD(T). On the 3 that burn ligands, the mean absolute error was 1.68 eV (2.7% of the mean size) in ωB97M-V, 1.68 (2.7%) in ωB97M(2) and 0.32 (2.1%) in CCSD(T) (on the 1 that gave a value). No scored case had Rh or Ir.", "enthalpy_at_25_°C_eV": {"CCSD(T)": 1.84, "ωB97M-V": 1.41, "ωB97M(2)": 2.31}}}, "doses": [{"dose": "Ru(CO)5", "sum": "Ru(CO)5(g) → Ru(s) + 5 CO(g)", "steps": [{"step": "Ru(CO)5(g) → Ru(CO)5*", "rev-vdW-DF2": [-4.55, 0.0, 3.7, 3.7, 3.6], "r²SCAN+rVV10": [-5.32, 0.0, 3.7, 3.7, 3.6], "optB88-vdW": [-4.32, 0.0, 3.7, 3.7, 3.6], "RPBE": [-2.15, 0.0, 3.7, 3.7, 3.6]}, {"step": "Ru(CO)5* → Ru(CO)4* + CO*, with no saddle by assumption", "note": "Many starts of Ru(CO)5* fell apart as they relaxed on the learned potential PET-MAD, so the simulation lets it split and rejoin with no saddle, beside any path that has one. DFT didn't test that.", "reaction_energy_eV": {"rev-vdW-DF2": -0.22, "r²SCAN+rVV10": -0.18, "optB88-vdW": -0.19, "RPBE": -0.45}}, {"step": "Ru(CO)4* → Ru(CO)3* + CO*", "rev-vdW-DF2": [-0.49, 0.24, 11.0, 11.5, 11.9], "r²SCAN+rVV10": [-0.46, 0.36, 9.8, 10.5, 11.0], "optB88-vdW": [-0.59, 0.1, 12.5, 12.8, 12.9], "RPBE": [-0.72, 0.0, 13.0, 13.1, 13.1], "bonds_at_the_saddle": "Ru–O 2.75 Å", "log10_prefactor": 13.6}, {"step": "Ru(CO)3* → Ru(CO)2* + CO*", "note": "Its top isn't a converged saddle, but is held where a learned potential's was.", "rev-vdW-DF2": [-0.11, 0.21, 11.0, 11.3, 11.6], "r²SCAN+rVV10": [-0.18, 0.24, 10.7, 11.1, 11.4], "optB88-vdW": [-0.08, 0.23, 10.8, 11.2, 11.5], "RPBE": [-0.05, 0.26, 10.4, 10.9, 11.2], "log10_prefactor": 13.2}, {"step": "Ru(CO)2* → Ru(CO)* + CO*", "rev-vdW-DF2": [0.18, 0.41, 9.1, 9.9, 10.5], "r²SCAN+rVV10": [0.25, 0.51, 8.0, 9.0, 9.7], "optB88-vdW": [0.07, 0.33, 10.0, 10.6, 11.1], "RPBE": [-0.23, 0.13, 12.1, 12.4, 12.6], "bonds_at_the_saddle": "Ru–O 3.27 Å", "log10_prefactor": 13.5}, {"step": "Ru(CO)* → Ru* + CO*", "rev-vdW-DF2": [-0.19, 0.27, 10.0, 10.5, 10.9], "r²SCAN+rVV10": [-0.21, 0.27, 9.9, 10.5, 10.8], "optB88-vdW": [-0.22, 0.26, 10.1, 10.5, 10.9], "RPBE": [-0.22, 0.31, 9.6, 10.2, 10.6], "bonds_at_the_saddle": "Ru–C 2.84 Å", "log10_prefactor": 12.9}, {"step": "CO* → CO(g)", "times": "5", "rev-vdW-DF2": [2.03, 2.03, -5.3, -1.7, 0.8], "r²SCAN+rVV10": [2.22, 2.22, -7.3, -3.4, -0.6], "optB88-vdW": [1.99, 1.99, -4.8, -1.3, 1.1], "RPBE": [1.65, 1.65, -1.2, 1.7, 3.7], "log10_prefactor": 16.2}, {"step": "Ru* → Ru(s)", "reaction_energy_eV": {"rev-vdW-DF2": -1.34, "r²SCAN+rVV10": -1.37, "optB88-vdW": -1.26, "RPBE": -1.24}}]}]}, "competing_reactions": {"fastest_steps_of_each_reactant_and_ligand": {"Ru(CO)5*": [{"step": "Ru(CO)5* → Ru(CO)4* + CO*", "rev-vdW-DF2": [-0.22, 0.04, 12.5, 12.6, 12.6], "r²SCAN+rVV10": [-0.18, 0.08, 12.0, 12.2, 12.3], "optB88-vdW": [-0.19, 0.01, 12.8, 12.8, 12.8], "RPBE": [-0.45, 0.0, 13.0, 13.1, 13.1], "bonds_at_the_saddle": "Ru–O 2.89 Å", "log10_prefactor": 12.9}, {"step": "Ru(CO)5* → Ru(CO)5(g)", "rev-vdW-DF2": [4.55, 4.55, -28.8, -20.4, -14.5], "r²SCAN+rVV10": [5.32, 5.32, -37.0, -27.1, -20.2], "optB88-vdW": [4.32, 4.32, -26.4, -18.4, -12.8], "RPBE": [2.15, 2.15, -3.3, 0.7, 3.5], "log10_prefactor": 19.6}], "chd*": [{"step": "chd* → cyclo[CH2CHCHCHCHCH]* + H*", "rev-vdW-DF2": [-0.78, 0.02, 13.0, 13.1, 13.1], "r²SCAN+rVV10": [-0.83, 0.02, 13.0, 13.1, 13.1], "optB88-vdW": [-0.72, 0.09, 13.0, 13.1, 13.1], "RPBE": [-0.64, 0.1, 12.9, 12.9, 13.0], "bonds_at_the_saddle": "C–H 1.39 Å", "log10_prefactor": 13.2}, {"step": "chd* → chd(g)", "rev-vdW-DF2": [2.48, 2.48, -8.4, -3.8, -0.6], "r²SCAN+rVV10": [2.89, 2.89, -12.8, -7.4, -3.7], "optB88-vdW": [2.29, 2.29, -6.4, -2.1, 0.8], "RPBE": [0.72, 0.72, 10.3, 11.7, 12.6], "log10_prefactor": 18.0}], "CO*": [{"step": "CO* → CO(g)", "values": "as above"}, {"step": "CO* → C* + O*", "rev-vdW-DF2": [-0.25, 2.03, -8.7, -5.1, -2.5], "r²SCAN+rVV10": [-0.44, 2.07, -9.1, -5.4, -2.8], "optB88-vdW": [-0.18, 2.13, -9.8, -5.9, -3.2], "RPBE": [0.21, 2.42, -12.9, -8.5, -5.4], "bonds_at_the_saddle": "C–O 1.77 Å", "log10_prefactor": 12.8}]}, "the_precursor_alone": {"about": "One dose and purge of the precursor on the clean face at 400 °C, in rev-vdW-DF2's simulation.", "gases_given_off_less_taken_up_per_nm2": {"CO(g)": 650000, "Ru(CO)5(g)": -130000}, "left_on_each_nm2": {}, "one_of_its_routes": "Ru(CO)5(g) → Ru(s) + 5 CO(g)", "steps": [{"step": "Ru(CO)5(g) → Ru(CO)5*", "values": "as above"}, {"step": "Ru(CO)5* → Ru(CO)4* + CO*, with no saddle by assumption", "values": "as above"}, {"step": "Ru(CO)4* → Ru(CO)3* + CO*", "values": "as above"}, {"step": "Ru(CO)3* → Ru(CO)2* + CO*", "values": "as above"}, {"step": "Ru(CO)2* → Ru(CO)* + CO*", "values": "as above"}, {"step": "Ru(CO)* → Ru* + CO*", "values": "as above"}, {"step": "CO* → CO(g)", "times": "5", "values": "as above"}, {"step": "Ru* → Ru(s)", "values": "as above"}]}, "by_thermodynamics": {"about": "Each reactant's most favourable overall reaction by itself or with the film, whatever its rate, among the calculated solids and this network's gases, by rev-vdW-DF2's free energy at 300 °C.", "Ru(CO)5": {"reaction": "Ru(CO)5(g) → Ru(s) + 5/2 C(s) + 5/2 CO2(g)", "electronic energy, and free energy at 200, 300 and 400 °C with each gas at 1 bar, in eV": {"rev-vdW-DF2": [-2.92, -3.33, -3.42, -3.5], "r²SCAN+rVV10": [-3.01, -3.42, -3.51, -3.6], "optB88-vdW": [-2.74, -3.15, -3.24, -3.33], "RPBE": [-2.17, -2.57, -2.67, -2.75]}, "agreement": "The functionals agree on the sign at 300 °C, where they differ by up to 0.84 eV, or 26% of its mean size."}, "chd": {"reaction": "chd(g) → 4 C(s) + 2 CH4(g)", "electronic energy, and free energy at 200, 300 and 400 °C with each gas at 1 bar, in eV": {"rev-vdW-DF2": [-2.61, -3.19, -3.29, -3.38], "r²SCAN+rVV10": [-2.76, -3.33, -3.44, -3.53], "optB88-vdW": [-2.65, -3.22, -3.32, -3.42], "RPBE": [-2.14, -2.71, -2.81, -2.91]}, "agreement": "The functionals agree on the sign at 300 °C, where they differ by up to 0.63 eV, or 20% of its mean size."}}, "decomposition_in_the_gas": {"method": "Single points in Gaussian bases in our DFT code, on PBE0-D3(BJ) structures, for the single steps that a search with the learned potential OrbMol-v2 found likeliest. Saddles have transition-state theory's rates, and bonds that break without one a ceiling, from rejoining at every collision. The rates are for 10 Pa of the vapour in 100 Pa of N2, and are forward ones alone, so less is lost where the products rejoin. Surfaces, chains and routes of several steps aren't counted, and can be far faster. Against 5 measured rates of silanes' and aluminium alkyls' eliminations at high pressure, the rates were off by a mean factor of 18.1 in ωB97M-V, 19.8 in PBE0-D3(BJ) and 86.0 in r²SCAN-D4. As free-energy barriers, in ωB97M-V, 8 differences between them of over 0.2 eV (0.68 on average) were 29% off, and 100% had the right sign. So ωB97M-V missed our pass mark (tenfold, with differences under 50% off and 85% right in sign). No transition metal's rate was checked, nor the slowing at low pressure. These rates aren't in the simulation.", "Ru(CO)5": {"fastest_at_400_°C": "Ru(CO)5 → Ru(CO)4 + CO", "log10 of a ceiling on the calculated channels' forward rate per second at 200, 300 and 400 °C": {"ωB97M-V": [3.6, 5.0, 5.8], "PBE0-D3(BJ)": [2.6, 4.4, 5.4], "r²SCAN-D4": [2.2, 4.2, 5.2], "ωB97M(2)": [2.8, 4.5, 5.4], "CCSD(T)": [3.7, 5.1, 5.8]}}, "chd": {"fastest_at_400_°C": "chd → cyclo[CH2CHCHCHCHCH] + H", "doubts": ["A molecule with a ring or a multiple bond often falls apart fastest by a shift of hydrogen, a retro-ene step or its ring's opening, which the total lacks."], "log10 of a ceiling on the calculated channels' forward rate per second at 200, 300 and 400 °C": {"ωB97M-V": [-17.9, -11.9, -7.6], "PBE0-D3(BJ)": [-15.8, -10.2, -6.2], "r²SCAN-D4": [-14.8, -9.3, -5.4], "ωB97M(2)": [-18.4, -12.3, -7.9], "CCSD(T)": [-18.5, -12.3, -8.0]}}}}, "simulated_growth": {"about": "Simulated every 25 °C. Growth is the metal's atoms a nm² in the last cycle, and counts from 0.15. It's unlimited, as in chemical vapour deposition, if it's over 30 or if a dose of the precursor by itself still deposits over a quarter as much after 200 to 1,900 s of it, on the shared steps, which lack any traps or routes that this cycle's add. That deposit may then still be changing, by tenfold or more. What one reactant deposits otherwise is named at about that share, and etching is a net loss of the metal. Such rates assume an endless supply of gas. Self-limited growth needn't be saturated, since the cycle may clear the residues that stop a reactant by itself. A window is where growth is self-limited, the metal's share of the deposit is within 9 at.% of the film's, the precursor doesn't go on depositing with its residues, and no foreign solid is named. One is named only if it's favoured at the end of every dose (in unlimited growth, of the precursor's), among the elements and the incomplete set of compounds, nearly all binary, that were calculated. The face also has to hold over one atom a nm² of each of its foreign elements, even if only in whole ligands, so a solid may be favoured within a window too. Of several, the one that gains most for each of its atoms is named, though another may be more stable. All four functionals put every checked deposition from a halide, a carbonyl or RuO4 too far uphill, by about half of its enthalpy's mean size, so a lack of growth, or etching, may be false even where they agree.", "doubt": "The precursor's carbon has no sink in the model's main runs, so any that stays shuts the face, and limits the growth by assumption. A lack of deposition by the precursor alone, or a window's upper end, is therefore no sign that it's stable. In the other limit, if its carbon can also become graphite with no barrier, which may be too easy, the precursor alone first goes on depositing at 75 °C in rev-vdW-DF2. Only bare C atoms and chains become graphite, so any other fragments can jam the face, and delay that by over 100 K. ", "rev-vdW-DF2": {"outcomes": {"50 °C": "no growth of Ru", "75 °C": "unlimited growth", "100 to 350 °C": "unlimited growth, with solid C favoured", "375 °C": "no growth of Ru, with solid C favoured", "400 to 600 °C": "unlimited growth, with solid C favoured", "625 to 650 °C": "the equations couldn't be integrated"}, "°C": [100, 150, 200, 250, 300, 350, 400], "Ru in a cycle": [0.51, 15, 200, 1200, 8.9, 0.5, 1.5], "Ru from the precursor alone, with no sink for its carbon": [3.2, 57, 1500, 20000, 130000, 140000, 130000], "Ru from the precursor alone, if its residues can form solids, and its carbon graphite, with no barrier": [3.2, 57, 1500, 20000, 130000, 140000, 130000], "still_changing_in_the_last_cycle": "100, 250 to 325, 375 and 450 to 500 °C", "C left in broken ligands by its first dose": [0, 0, 0, 0, 0, 0, 0], "at_50_°C_where_the_cycles_give_no_growth": {"left_on_each_nm2": {"H*": 9.5, "Ru(CO)5*": 2.6, "CO*": 1.4, "Ru(CO)4*": 0.085}, "most_limiting_step": "CO* → CO(g), in the dose and purge of Ru(CO)5. Its barrier on the bare face is 2.03 eV. Made ten times faster both ways, it raises the growth a few cycles later from 0.097 to 0.29, the most of 8 tried that pile up no residue. Over the last 20 of 200 more cycles the mean growth is 0.29 with that haste, and 0.097 without."}}, "r²SCAN+rVV10": {"outcomes": {"50 to 75 °C": "no growth of Ru", "100 to 125 °C": "unlimited growth", "150 to 625 °C": "unlimited growth, with solid C favoured", "650 °C": "the equations couldn't be integrated"}, "°C": [100, 150, 200, 250, 300, 350, 400], "Ru in a cycle": [0.16, 0.74, 35, 620, 4500, 3200, 75], "Ru from the precursor alone, with no sink for its carbon": [0.066, 5.2, 100, 2000, 22000, 130000, 130000], "Ru from the precursor alone, if its residues can form solids, and its carbon graphite, with no barrier": [0.066, 5.2, 100, 2000, 22000, 130000, 130000], "still_changing_in_the_last_cycle": "325 and 375 to 400 °C", "C left in broken ligands by its first dose": [0, 0, 0, 0, 0, 0, 0.009], "at_75_°C_where_the_cycles_give_no_growth": {"left_on_each_nm2": {"H*": 13, "Ru(CO)5*": 3.2, "CO*": 0.065}, "most_limiting_step": "CO* → CO(g), in the dose and purge of Ru(CO)5. Its barrier on the bare face is 2.22 eV. Made ten times faster both ways, it raises the growth a few cycles later from 0.017 to 0.047, the most of 9 tried that pile up no residue. Over the last 20 of 200 more cycles the mean growth is 0.047 with that haste, and 0.017 without."}}, "optB88-vdW": {"outcomes": {"50 °C": "unlimited growth", "75 to 400 °C": "unlimited growth, with solid C favoured", "425 °C": "no growth of Ru, with solid C favoured", "450 to 600 °C": "unlimited growth, with solid C favoured", "625 °C": "the equations couldn't be integrated", "650 °C": "unlimited growth, with solid C favoured"}, "°C": [100, 150, 200, 250, 300, 350, 400], "Ru in a cycle": [1.6, 54, 680, 5100, 20000, 87, 110], "Ru from the precursor alone, with no sink for its carbon": [5.5, 210, 4700, 50000, 140000, 140000, 130000], "Ru from the precursor alone, if its residues can form solids, and its carbon graphite, with no barrier": [5.5, 210, 4700, 50000, 140000, 140000, 130000], "still_changing_in_the_last_cycle": "75, 350 to 375 and 500 to 525 °C", "C left in broken ligands by its first dose": [0, 0, 0, 0, 0, 0, 0]}, "RPBE": {"outcomes": {"50 to 75 °C": "unlimited growth", "100 to 650 °C": "unlimited growth, with solid C favoured"}, "°C": [100, 150, 200, 250, 300, 350, 400], "Ru in a cycle": [770, 11000, 81000, 150000, 140000, 140000, 130000], "Ru from the precursor alone, with no sink for its carbon": [770, 15000, 130000, 150000, 140000, 140000, 130000], "Ru from the precursor alone, if its residues can form solids, and its carbon graphite, with no barrier": [770, 15000, 130000, 150000, 140000, 140000, 130000], "still_changing_in_the_last_cycle": "200 to 225 °C", "C left in broken ligands by its first dose": [0, 0, 0, 0, 0, 0, 0]}, "rev-vdW-DF2, if every adsorbate crowds every other": {"50 °C": "no growth of Ru", "75 °C": "unlimited growth", "100 to 325 °C": "unlimited growth, with solid C favoured", "350 to 425 °C": "no growth of Ru, with solid C favoured", "450 to 625 °C": "unlimited growth, with solid C favoured", "650 °C": "the equations couldn't be integrated"}}, "one_simulated_cycle": {"about": "Cycle 21 of rev-vdW-DF2's simulation at 75 °C, on each nm². Only the largest amounts are given.", "doses": [{"dose": "Ru(CO)5", "gases_given_off_less_taken_up": {"CO(g)": 4.7, "Ru(CO)5(g)": -1.1, "H2(g)": 0.68}, "left_after_its_purge": {"H*": 4.0, "CO*": 3.0, "Ru(CO)5*": 2.1, "Ru(CO)4*": 0.13}}, {"dose": "chd", "gases_given_off_less_taken_up": {"chd(g)": -31000, "C6H6(g)": 31000, "H2(g)": 31000, "CO(g)": 0.62, "Ru(CO)5(g)": 0.038}, "left_after_its_purge": {"H*": 5.3, "CO*": 5.0, "Ru(CO)5*": 1.5, "Ru(CO)4*": 0.14}}]}, "simulated_window_up_to_400_°C": {"rev-vdW-DF2": "none", "r²SCAN+rVV10": "none", "optB88-vdW": "none", "RPBE": "none", "agreement": "No functional has one.", "rev-vdW-DF2, if every adsorbate crowds every other": "none"}}